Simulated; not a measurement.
{"formula": "CuMgMn3O8", "space_group": "C2/m", "property": "electric field gradients and quadrupole couplings", "method": {"name": "r²SCAN+U (U = 3 eV on Cu and 1.7 eV on Mn)", "program": "dft", "known_error": "In our tests on 74 crystals, none a known magnet or with a U, 83 quadrupole couplings lay typically 10% from the measured ones, but small ones can be far off, and in four salts with nearly degenerate d orbitals Fe's Mössbauer splittings were mostly 1.6 to 3 times too large."}, "notes": ["The gradients are for atoms at rest. Vzz is the tensor's principal value of largest size. A coupling is the size of eQVzz/h, for the isotope's tabulated quadrupole moment Q (Stone, IAEA, INDC(NDS)-0833, 2021). A site's number counts its element's sites in the structure's order.", "The gradients are those of the magnetic state, whose order, uneven filling of the orbitals or slight distortion can give a site a gradient or an asymmetry that the structure's symmetry forbids. Where it makes a site's atoms differ, the largest is given. An NQR line leaves out the hyperfine field of that order, which would split it.", "The remaining notes are on the crystal's structure and ground state.", "In our tests on ten oxides and oxychlorides of divalent Cu, the gap in r²SCAN with a U missed measured ones by 0.4 eV on average, and was from 1.0 too narrow to 0.4 too wide.", "r²SCAN+U can choose the wrong magnetic order, or give one to a crystal that really has none.", "Where Cu is beyond divalent, the gap and the moments can be false: r²SCAN with a U gave both to LaCuO₃, whose films are paramagnetic metals (Wang et al., arXiv:2504.07369, 2025).", "With a U, an order of the d orbitals can distort a crystal far more than it really does."], "caution": "Some of these results are doubtful; see the notes after them.", "structure": {"cell": {"a": 10.08, "b": 5.77, "c": 5.641, "beta": 119.53}, "sites": [["Cu", "2a", 0, 0, 0], ["Mg", "2d", 0, 0.5, 0.5], ["Mn", "2c", 0, 0, 0.5], ["Mn", "4f", 0.25, 0.25, 0.5], ["O", "4i", 0.2196, 0, 0.6972], ["O", "4i", 0.2718, 0, 0.3076], ["O", "8j", 0.0315, 0.2282, 0.2897]], "relaxed_in": "r²SCAN+U (U = 3 eV on Cu and 1.7 eV on Mn)", "starting_structure": "a calculated one from the Materials Project"}, "values": {"sites": {"Cu": {"Vzz_1e21_V_per_m2": -18.8, "asymmetry": 0.12, "Vzz_axis": "at 87° to its shortest bond (to O)", "isotope": "63Cu", "quadrupole_coupling_size_MHz": 100, "highest_NQR_line_MHz": 50.1}, "Mg": {"Vzz_1e21_V_per_m2": -1.77, "asymmetry": 0.3, "isotope": "25Mg", "quadrupole_coupling_size_MHz": 8.54, "highest_NQR_line_MHz": 2.52}, "Mn1": {"Vzz_1e21_V_per_m2": 2.49, "asymmetry": 0.85, "isotope": "55Mn", "quadrupole_coupling_size_MHz": 19.9, "highest_NQR_line_MHz": 5.39}, "Mn2": {"Vzz_1e21_V_per_m2": -4.69, "asymmetry": 0.63, "isotope": "55Mn", "quadrupole_coupling_size_MHz": 37.4, "highest_NQR_line_MHz": 10.5}, "O1": {"Vzz_1e21_V_per_m2": -4.05, "asymmetry": 0.12, "isotope": "17O", "quadrupole_coupling_size_MHz": 2.51, "highest_NQR_line_MHz": 0.749}, "O2": {"Vzz_1e21_V_per_m2": -5.69, "asymmetry": 0.71, "isotope": "17O", "quadrupole_coupling_size_MHz": 3.52, "highest_NQR_line_MHz": 0.976}, "O3": {"Vzz_1e21_V_per_m2": -3.72, "asymmetry": 0.74, "isotope": "17O", "quadrupole_coupling_size_MHz": 2.3, "highest_NQR_line_MHz": 0.635}}}, "ground_state": {"method": "r²SCAN+U", "program": "dft", "energy_above_hull_meV_per_atom": 48, "magnetic_order": "ferrimagnetic"}, "notes_on_the_results": {"notes": ["By Löwdin's projections, Cu's d orbitals hold 9.25 electrons, and dxy + dx²−y² − (dxz + dyz)/2 − dz² is −0.68, with z along the axis of Vzz. These counts move charge from anions to cations, so they compare only between sites with like neighbours, and to about 0.03 electron. A positive imbalance makes Vzz more positive, but uneven p orbitals, which aren't counted, often outweigh it.", "Where the asymmetry is near 1, Vzz's sign and axis say little.", "The remaining notes are on the crystal's structure and ground state.", "The crystal's relaxation began in space group R-3m with 13 atoms in the primitive cell, and didn't keep that symmetry.", "The electrons with a U may settle in several states, and this is the lowest that a search found in this cell."]}, "run_times": {"this_property": ["r²SCAN+U single point with electric field gradients (13 atoms, 280 k-points, spin-polarised): 13 s on 16 vCPUs (AMD EPYC).", "r²SCAN+U single point (13 atoms, 280 k-points, spin-polarised): 26 s on 16 vCPUs (AMD EPYC).", "Together these used 10 vCPU-minutes."]}}